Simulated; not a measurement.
{"formula": "Hf2TiAl", "space_group": "P4/mmm", "property": "magnetic ground state among collinear orders", "method": {"name": "r²SCAN", "program": "dft", "known_error": "On metals with no moment on V to Ni or in an f shell in our tests, it told rightly whether a magnet has a net moment or is an antiferromagnet in 4 of 7, gave moments to 7 of 18 that have no magnetic order, and made weak magnets' moments several times too large. Its competing phases and elements may have used any of our builds. Put on one zero, their energies agreed within 0.13 meV per atom in nine of ten, but about one magnetic run in fifty ended in another state."}, "notes": ["The moments are spins alone, and a site's is that within a sphere whose radius is about 0.4 of its atom's shortest bond.", "The values with spin–orbit coupling rest on a further run, with no atom moved and the spins started along c. All the others leave it out."], "caution": "Some of these results are doubtful; see the notes after them.", "values": {"magnetic_order": "antiferromagnetic", "kind_of_order_is_decided_in_this_method": false, "net_moment_μB_per_formula_unit": 0.0, "site_moments_μB": {"Ti": [0.51, -0.51]}, "with_spin_orbit": {"sizes_of_spin_moments_μB": {"Ti": 0.59}}, "without_it_on_the_same_k_points": {"sizes_of_spin_moments_μB": {"Ti": 0.61}}, "list_of_orders": [{"order": "the ground state's order (spins opposed in half of the Ti–Ti pairs at 4.27 Å)", "energy_meV_per_magnetic_atom": -3.4}, {"order": "no moments", "energy_meV_per_magnetic_atom": 0}]}, "structure": {"cell": {"a": 4.266, "c": 4.169}, "sites": [["Hf", "2e", 0, 0.5, 0.5], ["Ti", "1a", 0, 0, 0], ["Al", "1c", 0.5, 0.5, 0]], "relaxed_in": "r²SCAN", "starting_structure": "a calculated one from the Alexandria database"}, "ground_state": {"method": "r²SCAN", "program": "dft", "energy_above_hull_meV_per_atom": 35}, "notes_on_the_results": {"notes": ["By their coarse meshes of k-points, the list's energies can be several meV off.", "The magnetic order is undecided, since the lowest states are too close to rank with confidence. The values are for one of them. Spins are parallel out to 4.17 Å, and opposed in half of the Ti–Ti pairs at 4.27 Å and in half at 5.96 Å. The spins form alternating (100) layers, 4.3 Å apart. Only some starts reach its moments, and DFT often gives such a metal moments that the real one lacks, so this one's may not be real.", "This is the lowest state found from nine collinear starts. The list's distances and energies, per Ti, are from rougher runs with fewer k-points, on the structure relaxed from parallel spins. With the full k-points, and relaxed only where that promised a gain, this state lies 3.4 meV per Ti below the state without moments. Relaxing this order promised next to no gain, so its structure is the one to which the parallel start relaxed."]}}